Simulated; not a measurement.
{"formula": "C16H15NO2", "space_group": "P-1", "property": "spin–orbit splittings at the band edges", "method": {"name": "r²SCAN with spin–orbit coupling", "program": "dft", "known_error": "In our tests on 11 semiconductors with no atom heavier than tellurium, r²SCAN's split-off energies were typically 5% under the measured ones (in Carrier and Wei, arXiv:cond-mat/0403409), while its gaps are usually too narrow, and its spin splittings have had only one test against measurement (Sakano et al., arXiv:1205.3005)."}, "notes": ["The bands, and so the gap, were made self-consistent with spin–orbit coupling, with no atom moved.", "The crystal has an inversion, which with time reversal keeps every level twofold, so no band's spins are split.", "Coordinates of k are in the reciprocal axes of the conventional cell.", "The remaining notes are on the crystal's structure and ground state.", "In a crystal of molecules, the gap in r²SCAN+rVV10 was typically 35 to 45% narrower than by G₀W₀ in our tests."], "values": {"r²SCAN_gap_without_the_coupling_eV": 2.41, "r²SCAN_gap_with_the_coupling_eV": 2.41, "valence_top_at": "zone-boundary point k = (0, 0, 0.5)", "conduction_bottom_at": "Γ", "valence_spin_splitting_meV": 0, "valence_spin_splitting_coefficient_α_eV_Å": 0, "conduction_spin_splitting_meV": 0, "conduction_spin_splitting_coefficient_α_eV_Å": 0}, "structure": {"cell": {"a": 7.692, "b": 8.187, "c": 10.315, "alpha": 81.22, "beta": 79.98, "gamma": 80.71}, "sites": [["C", "2i", 0.0436, 0.2717, 0.0443], ["C", "2i", 0.0603, 0.5644, 0.329], ["C", "2i", 0.0717, 0.7331, 0.309], ["C", "2i", 0.0862, 0.5244, 0.686], ["C", "2i", 0.1271, 0.7363, 0.9041], ["C", "2i", 0.1249, 0.8244, 0.6628], ["C", "2i", 0.1433, 0.2794, 0.383], ["C", "2i", 0.1785, 0.8395, 0.7767], ["C", "2i", 0.2007, 0.4466, 0.3661], ["C", "2i", 0.232, 0.7815, 0.3244], ["C", "2i", 0.2812, 0.6537, 0.9735], ["C", "2i", 0.304, 0.961, 0.7816], ["C", "2i", 0.3615, 0.4929, 0.3784], ["C", "2i", 0.3752, 0.6635, 0.3563], ["C", "2i", 0.3983, 0.7835, 0.9859], ["C", "2i", 0.4623, 0.873, 0.8496], ["H", "2i", 0.0389, 0.1758, 0.7178], ["H", "2i", 0.0811, 0.3441, 0.9492], ["H", "2i", 0.1506, 0.2049, 0.0961], ["H", "2i", 0.1587, 0.9057, 0.5715], ["H", "2i", 0.2327, 0.5889, 0.0705], ["H", "2i", 0.2447, 0.9131, 0.3122], ["H", "2i", 0.2335, 0.059, 0.841], ["H", "2i", 0.3198, 0.8743, 0.0486], ["H", "2i", 0.3614, 0.5603, 0.9137], ["H", "2i", 0.3487, 0.0206, 0.6816], ["H", "2i", 0.4736, 0.4016, 0.4024], ["H", "2i", 0.4532, 0.0348, 0.1425], ["H", "2i", 0.4571, 0.2172, 0.2124], ["H", "2i", 0.5002, 0.7038, 0.3631], ["H", "2i", 0.5113, 0.7238, 0.0356], ["O", "2i", 0.2235, 0.1446, 0.4195], ["O", "2i", 0.2283, 0.4667, 0.7206], ["N", "2i", 0.0271, 0.6953, 0.6533]], "relaxed_in": "r²SCAN+rVV10", "starting_structure": "a measured one from the Crystallography Open Database"}, "ground_state": {"method": "r²SCAN+rVV10", "program": "dft", "energy_above_hull_meV_per_atom": 187, "magnetic_order": "none"}, "notes_on_the_results": {"notes": ["Without the coupling, neither edge is a threefold level that lies clear of the other bands, so no split-off energy is given.", "The remaining notes are on the crystal's structure and ground state.", "Its volume ends 6% smaller than in the measured structure from which it began. The calculation leaves out thermal and zero-point expansion."]}, "run_times": {"this_property": ["r²SCAN single point, 2 runs (68 atoms): 12 s (18 k-points) and 47 s (72 k-points) on 16 vCPUs (Intel Xeon).", "r²SCAN single point with band energies, 2 runs (68 atoms, 18 k-points): 28 s (bands at 38 k-points) and 48 s (bands at 81 k-points) on 16 vCPUs (Intel Xeon).", "r²SCAN+SOC single point with band energies (68 atoms, 18 k-points, with a search for the band edges over many further k-points): 42 s on 16 vCPUs (Intel Xeon).", "Together these used 47 vCPU-minutes."]}}